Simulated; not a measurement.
{"material": "Sb(0001) on SrF₂(111) (fluorite structure)", "family": "metal films on oxides and halides", "design": {"metal": "Sb(0001)", "substrate": "SrF2(111)"}, "interface": "Sb(0001) on SrF₂(111) (fluorite structure)", "metal_structure": "α-arsenic", "model": "A clean film on a clean face, at 0 K. It is strained to a common cell with at least six of its atoms to a layer, and never to a smaller one or a multiple of that, even where the two lattices match, so it usually meets the face at many different sites. The work of adhesion is the work to part them, or twice the metal's surface energy if that is less. The contact angle follows from it by the Young–Dupré equation.", "method": "r²SCAN+rVV10 with PAW, in the DFT code. The learned potential PET-MAD searched for the face's reconstruction and the film's placing, and DFT relaxed the lowest that it found, with the ceramic's lower half held and the film's outer layers rigid. There is no dipole correction. Each material's crystal, the ceramic's surface energy and the metal's were calculated once beforehand, and aren't among this design's timed runs. The crystals are from the DFT code, and a surface energy whose method isn't given above is from the DFT code.", "check_against_measurements": {"summary": "The work of adhesion was compared with published wetting, mostly read at second hand (Harding 1970, Ogino 1973, Li 1992, Gladkikh 2015, and others). Nearly all is of liquid drops, whose works were divided by 0.78, the median ratio of the liquids' measured tensions to the calculated surface energies. On 46 pairs, changes were 0.73 J/m² off, against 0.84 for predicting none, but changes of substrate alone were no better than predicting none, and Fe, Co and Ni on silica came out about 1 J/m² too low. So the least change is supported only for a change of metal. A single contact angle, fitted to all pairs, does better, at 0.60. Pairs that reacted in the laboratory were left out, though some are allowed here, such as Ti on MgO. The angle was not scored, and the height and the barrier are unchecked. Three pairs that were found later, on Y₂O₃ and BaTiO₃, were missed by 0.4 to 0.6 J/m², and leave those figures nearly as they are. Only 16 of the listed crystals were compared, so the rest are unchecked, as are films of Sb, Bi and compounds.", "properties": {"work of adhesion": {"bar": "missed, with an error in a change of 0.73 J/m² where at most 0.45 was allowed, and 73% of signs right where 80% were needed", "least_change_taken_as_resolved": "0.8 J/m²"}}, "failed": {"a work of adhesion's change between two substrates": "an error in a change of 0.68 J/m², against a bar of 0.45 and 0.60 for predicting no change"}}, "work_of_adhesion_J_per_m2": 0.22, "work_to_part_J_per_m2": 0.22, "work_to_part_before_sides_relax_J_per_m2": 0.22, "work_to_part_by_PET_MAD_J_per_m2": 0.1, "given_back_as_sides_relax_J_per_m2": {"film": 0.0, "ceramic": 0.0}, "contact_angle_degrees": 106, "metal_surface_energy_J_per_m2": 0.3, "ceramic_surface_energy_mean_of_both_faces_J_per_m2": 0.53, "first_layer_above_highest_ceramic_atom_angstrom": 2.9, "first_layer_to_nearest_ceramic_atom": {"Sb–F": {"least_angstrom": 3.13, "mean_angstrom": 3.34, "film_atoms": 8, "film_atoms_near_the_least": 6, "near_means_within_angstrom": 0.35}, "Sb–Sr": {"least_angstrom": 3.79, "mean_angstrom": 4.01, "film_atoms": 8, "film_atoms_near_the_least": 7, "near_means_within_angstrom": 0.35}}, "in_the_top_angstrom_of_a_cell_of_the_bare_face": "1 F and 1 Sr", "area_angstrom2": 129.4, "film_principal_strains": [0.069, -0.0669], "angle_as_laid_between_film_shortest_in_plane_bond_and_face_shortest_repeat_degrees": 17.0, "k_mesh": [3, 2, 1], "electron_barrier_with_HSE06_edges_eV": 4.05, "ceramic_HSE06_gap_on_its_mesh_eV": 9.1, "barrier_range_over_the_middle_atoms_eV": 0.1, "barrier_definition": "The bulk's HSE06 conduction edge, lined up on the electrostatic potential at the slab's middle atoms, less the slab's r²SCAN+rVV10 Fermi level. The range is the span of those atoms' line-ups. That span is between single sites of a thin, relaxed slab, and isn't the mean's error. In 173 test designs the innermost atoms alone moved the mean by at most about 0.25 eV.", "crystals": ["Sb is indexed in R-3m, with a = 4.328 Å, c = 11.344 Å, as DFT relaxed it. It started from the Crystallography Open Database's entry 9009655, which PET-MAD relaxed first."], "structure_relaxed_by_PET_MAD": {"cell_angstrom": [[8.151, 7.059, 0.0], [-6.113, 10.588, 0.0], [0.0, 0.0, 31.699]], "elements": ["F", "F", "F", "F", "F", "F", "F", "F", "F", "Sr", "Sr", "Sr", "Sr", "Sr", "Sr", "Sr", "Sr", "Sr", "F", "F", "F", "F", "F", "F", "F", "F", "F", "F", "F", "F", "F", "F", "F", "F", "F", "F", "Sr", "Sr", "Sr", "Sr", "Sr", "Sr", "Sr", "Sr", "Sr", "F", "F", "F", "F", "F", "F", "F", "F", "F", "F", "F", "F", "F", "F", "F", "F", "F", "F", "Sr", "Sr", "Sr", "Sr", "Sr", "Sr", "Sr", "Sr", "Sr", "F", "F", "F", "F", "F", "F", "F", "F", "F", "Sb", "Sb", "Sb", "Sb", "Sb", "Sb", "Sb", "Sb", "Sb", "Sb", "Sb", "Sb", "Sb", "Sb", "Sb", "Sb", "Sb", "Sb", "Sb", "Sb", "Sb", "Sb", "Sb", "Sb", "Sb", "Sb", "Sb", "Sb", "Sb", "Sb", "Sb", "Sb", "Sb", "Sb", "Sb", "Sb", "Sb", "Sb", "Sb", "Sb", "Sb", "Sb", "Sb", "Sb", "Sb", "Sb", "Sb", "Sb"], "positions_angstrom": [[0.007, 9.411, 5.5], [2.044, 12.94, 5.5], [-4.069, 9.411, 5.5], [2.044, 5.882, 5.5], [4.082, 9.411, 5.5], [-2.031, 5.882, 5.5], [-2.031, 12.94, 5.5], [6.12, 5.882, 5.5], [0.007, 2.352, 5.5], [-2.033, 8.235, 6.324], [0.004, 11.764, 6.324], [2.042, 15.294, 6.324], [0.004, 4.706, 6.324], [2.042, 8.235, 6.324], [4.08, 11.764, 6.324], [-4.071, 11.764, 6.324], [4.08, 4.706, 6.324], [6.117, 8.235, 6.324], [-4.07, 7.059, 7.172], [-2.032, 10.589, 7.172], [0.005, 14.118, 7.172], [-2.032, 3.53, 7.172], [0.005, 7.059, 7.172], [2.043, 10.589, 7.172], [-6.108, 10.589, 7.172], [2.043, 3.53, 7.172], [4.081, 7.059, 7.172], [-2.036, 8.234, 8.812], [0.002, 11.764, 8.812], [2.039, 15.293, 8.812], [0.002, 4.705, 8.812], [2.039, 8.234, 8.812], [4.077, 11.764, 8.812], [-4.074, 11.764, 8.812], [4.077, 4.705, 8.812], [6.114, 8.234, 8.812], [-4.075, 7.059, 9.662], [-2.038, 10.588, 9.662], [-0.0, 14.117, 9.662], [-2.038, 3.529, 9.662], [-0.0, 7.059, 9.662], [2.038, 10.588, 9.662], [0.0, 0.0, 9.662], [2.038, 3.529, 9.662], [4.075, 7.059, 9.662], [0.001, 9.41, 10.529], [2.036, 12.941, 10.528], [-4.074, 9.41, 10.522], [2.039, 5.882, 10.528], [4.074, 9.415, 10.527], [-2.037, 5.884, 10.525], [-2.034, 12.939, 10.527], [6.111, 5.883, 10.526], [0.003, 2.354, 10.522], [4.066, 14.107, 12.167], [-2.031, 10.58, 12.172], [-0.002, 14.116, 12.17], [6.113, 10.591, 12.164], [0.004, 7.053, 12.176], [2.031, 10.591, 12.17], [2.037, 17.642, 12.163], [2.053, 3.527, 12.169], [4.071, 7.065, 12.171], [-0.008, 9.404, 13.017], [2.03, 12.94, 13.006], [-4.079, 9.396, 12.993], [2.042, 5.885, 13.022], [4.062, 9.425, 13.003], [-2.032, 5.871, 13.008], [-2.026, 12.939, 13.01], [6.104, 5.893, 13.002], [0.013, 2.354, 12.99], [-2.054, 8.213, 13.838], [0.007, 11.756, 13.866], [2.011, 15.298, 13.845], [0.016, 4.687, 13.845], [2.036, 8.246, 13.86], [4.07, 11.776, 13.853], [-4.066, 11.74, 13.818], [4.083, 4.707, 13.86], [6.116, 8.263, 13.815], [-1.11, 9.31, 16.973], [-0.617, 13.731, 16.943], [-3.926, 16.795, 16.985], [3.249, 15.047, 16.956], [-0.097, 18.08, 16.973], [2.696, 10.602, 16.925], [3.684, 19.474, 16.982], [0.404, 22.554, 16.972], [-2.056, 11.755, 18.453], [-1.548, 16.125, 18.488], [1.266, 8.652, 18.471], [2.282, 17.461, 18.483], [-1.046, 20.556, 18.441], [1.779, 13.054, 18.419], [2.767, 21.894, 18.488], [5.598, 14.389, 18.483], [-0.099, 6.449, 20.907], [0.41, 10.86, 20.907], [-2.901, 13.948, 20.907], [4.231, 12.184, 20.907], [0.92, 15.272, 20.907], [-2.392, 18.36, 20.907], [4.74, 16.595, 20.907], [1.429, 19.684, 20.907], [-1.033, 8.949, 22.417], [-0.524, 13.36, 22.417], [-3.835, 16.448, 22.417], [3.297, 14.684, 22.417], [-0.014, 17.772, 22.417], [2.787, 10.272, 22.417], [3.806, 19.095, 22.417], [0.495, 22.183, 22.417], [-1.967, 11.448, 24.688], [-1.458, 15.86, 24.688], [1.344, 8.36, 24.688], [2.363, 17.184, 24.688], [-0.948, 20.272, 24.688], [1.854, 12.772, 24.688], [2.872, 21.595, 24.688], [5.674, 14.096, 24.688], [-0.099, 6.449, 26.199], [0.41, 10.86, 26.199], [-2.901, 13.948, 26.199], [4.231, 12.184, 26.199], [0.92, 15.272, 26.199], [-2.392, 18.36, 26.199], [4.74, 16.595, 26.199], [1.429, 19.684, 26.199]]}, "structure_relaxed_by_DFT": {"cell_angstrom": [[8.151, 7.059, 0.0], [-6.113, 10.588, 0.0], [0.0, 0.0, 31.699]], "elements": ["F", "F", "F", "F", "F", "F", "F", "F", "F", "Sr", "Sr", "Sr", "Sr", "Sr", "Sr", "Sr", "Sr", "Sr", "F", "F", "F", "F", "F", "F", "F", "F", "F", "F", "F", "F", "F", "F", "F", "F", "F", "F", "Sr", "Sr", "Sr", "Sr", "Sr", "Sr", "Sr", "Sr", "Sr", "F", "F", "F", "F", "F", "F", "F", "F", "F", "F", "F", "F", "F", "F", "F", "F", "F", "F", "Sr", "Sr", "Sr", "Sr", "Sr", "Sr", "Sr", "Sr", "Sr", "F", "F", "F", "F", "F", "F", "F", "F", "F", "Sb", "Sb", "Sb", "Sb", "Sb", "Sb", "Sb", "Sb", "Sb", "Sb", "Sb", "Sb", "Sb", "Sb", "Sb", "Sb", "Sb", "Sb", "Sb", "Sb", "Sb", "Sb", "Sb", "Sb", "Sb", "Sb", "Sb", "Sb", "Sb", "Sb", "Sb", "Sb", "Sb", "Sb", "Sb", "Sb", "Sb", "Sb", "Sb", "Sb", "Sb", "Sb", "Sb", "Sb", "Sb", "Sb", "Sb", "Sb"], "positions_angstrom": [[0.007, 9.411, 5.5], [2.044, 12.94, 5.5], [-4.069, 9.411, 5.5], [2.044, 5.882, 5.5], [4.082, 9.411, 5.5], [-2.031, 5.882, 5.5], [-2.031, 12.94, 5.5], [6.12, 5.882, 5.5], [0.007, 2.352, 5.5], [-2.033, 8.235, 6.324], [0.004, 11.764, 6.324], [2.042, 15.294, 6.324], [0.004, 4.706, 6.324], [2.042, 8.235, 6.324], [4.08, 11.764, 6.324], [-4.071, 11.764, 6.324], [4.08, 4.706, 6.324], [6.117, 8.235, 6.324], [-4.07, 7.059, 7.172], [-2.032, 10.589, 7.172], [0.005, 14.118, 7.172], [-2.032, 3.53, 7.172], [0.005, 7.059, 7.172], [2.043, 10.589, 7.172], [-6.108, 10.589, 7.172], [2.043, 3.53, 7.172], [4.081, 7.059, 7.172], [-2.036, 8.234, 8.812], [0.002, 11.764, 8.812], [2.039, 15.293, 8.812], [0.002, 4.705, 8.812], [2.039, 8.234, 8.812], [4.077, 11.764, 8.812], [-4.074, 11.764, 8.812], [4.077, 4.705, 8.812], [6.114, 8.234, 8.812], [-4.075, 7.059, 9.662], [-2.038, 10.588, 9.662], [0.0, 14.117, 9.662], [-2.038, 3.529, 9.662], [0.0, 7.059, 9.662], [2.038, 10.588, 9.662], [0.0, 0.0, 9.662], [2.038, 3.529, 9.662], [4.075, 7.059, 9.662], [0.004, 9.41, 10.511], [2.035, 12.94, 10.512], [-4.074, 9.408, 10.503], [2.039, 5.882, 10.507], [4.074, 9.415, 10.509], [-2.037, 5.885, 10.506], [-2.035, 12.937, 10.509], [6.109, 5.882, 10.507], [0.003, 2.354, 10.502], [4.064, 14.104, 12.14], [-2.025, 10.578, 12.143], [-0.005, 14.113, 12.142], [6.114, 10.601, 12.134], [0.006, 7.058, 12.148], [2.032, 10.596, 12.145], [2.036, 17.641, 12.136], [2.056, 3.529, 12.141], [4.067, 7.069, 12.143], [0.0, 9.406, 12.998], [2.03, 12.938, 12.993], [-4.079, 9.391, 12.968], [2.044, 5.886, 12.995], [4.065, 9.43, 12.981], [-2.031, 5.875, 12.986], [-2.023, 12.938, 12.987], [6.097, 5.89, 12.978], [0.015, 2.359, 12.962], [-2.057, 8.209, 13.775], [0.007, 11.753, 13.827], [1.996, 15.3, 13.772], [0.025, 4.692, 13.783], [2.041, 8.249, 13.808], [4.08, 11.783, 13.809], [-4.055, 11.729, 13.733], [4.075, 4.71, 13.804], [6.119, 8.276, 13.72], [-1.132, 9.341, 16.741], [-0.641, 13.779, 16.692], [-3.942, 16.833, 16.762], [3.247, 15.082, 16.724], [-0.116, 18.106, 16.757], [2.662, 10.635, 16.677], [3.661, 19.521, 16.757], [0.387, 22.585, 16.733], [-2.081, 11.823, 18.22], [-1.58, 16.181, 18.276], [1.236, 8.718, 18.251], [2.258, 17.525, 18.271], [-1.089, 20.63, 18.209], [1.741, 13.125, 18.178], [2.734, 21.963, 18.272], [5.579, 14.445, 18.266], [-0.087, 6.424, 20.645], [0.423, 10.836, 20.645], [-2.888, 13.924, 20.645], [4.243, 12.159, 20.645], [0.932, 15.247, 20.645], [-2.379, 18.336, 20.645], [4.753, 16.571, 20.645], [1.441, 19.659, 20.645], [-1.021, 8.924, 22.156], [-0.511, 13.336, 22.156], [-3.822, 16.424, 22.156], [3.309, 14.659, 22.156], [-0.002, 17.747, 22.156], [2.8, 10.248, 22.156], [3.819, 19.071, 22.156], [0.507, 22.159, 22.156], [-1.955, 11.424, 24.427], [-1.445, 15.836, 24.427], [1.357, 8.336, 24.427], [2.375, 17.159, 24.427], [-0.936, 20.247, 24.427], [1.866, 12.748, 24.427], [2.885, 21.571, 24.427], [5.687, 14.071, 24.427], [-0.087, 6.424, 25.937], [0.423, 10.836, 25.937], [-2.888, 13.924, 25.937], [4.243, 12.159, 25.937], [0.932, 15.247, 25.937], [-2.379, 18.336, 25.937], [4.753, 16.571, 25.937], [1.441, 19.659, 25.937]]}, "run_times": ["search of a film's placings with PET-MAD (129 atoms): 83 s on 16 vCPUs (AMD EPYC).", "r²SCAN+rVV10 relaxation of a slab, 5 runs (48 to 129 atoms): 34 to 199 s each on 16 vCPUs (AMD EPYC).", "r²SCAN+rVV10 relaxation of a joined cell (129 atoms): 348 s on 16 vCPUs (AMD EPYC).", "r²SCAN+rVV10 relaxation of a bare slab, 2 runs (81 atoms): 65 to 109 s each on 16 vCPUs (AMD EPYC).", "r²SCAN+rVV10 relaxation of a bare film in the DFT code, 2 runs (48 atoms): 96 to 236 s each on 16 vCPUs (AMD EPYC, Intel Xeon).", "r²SCAN+rVV10 single point of a crystal (3 atoms): 5 s on 16 vCPUs (AMD EPYC).", "HSE06 single point of a crystal (3 atoms): 7 s on 16 vCPUs (AMD EPYC).", "r²SCAN+rVV10 single point of a joined cell (129 atoms): 278 s on 16 vCPUs (Intel Xeon)."]}